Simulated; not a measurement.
{"material": "amorphous SiO₂", "defect": "Cr in place of Si", "method": "These results are calculated by density functional theory, in the hybrid HSE06 unless a key names another functional. The film is modelled by 6 periodic cells, with no surface, which were chosen from 12 for a low energy, a wide gap and few dangling bonds. First the learned potential PET-MAD-S 1.6 quenched them from the melt at about 80 K/ps, with springs to keep hot anions from pairing. r²SCAN then aged each by keeping whichever of over 100 local disturbances lowered it, and r²SCAN+rVV10 relaxed it to zero stress. Plain r²SCAN then relaxed its atoms once more. Each site is a random Si atom of a cell. The film only relaxes about the defect, and isn't melted or annealed with it, so an impurity that was there during growth may be bonded otherwise. Our plane-wave PAW DFT code relaxed each charge at fixed volume and spin, first in r²SCAN (500 eV) from distorted starts and from the neighbouring charges' structures, and then in HSE06 (450 eV) from the best of those, at the k-point (¼, ¼, ¼), with Γ too for the band edges. Spin–orbit coupling and zero-point motion are left out. Charged cells have Kumagai and Oba's correction, and vertical levels that of Gake et al., both in our own code, with the film's dielectric constants from perturbation theory in r²SCAN, at Γ in one to three of its cells.", "known_error": "In our tests, mostly on vacancies, H and main-group guests in oxides and nitrides, a site's thermodynamic level in HSE06 moved by 0.05 eV in VASP at the same structures (root mean square), by 0.2 in a cell four times as large, and by 0.2 with 60% more starts, which moved a mean of six sites by 0.1. Most hardly moved, and a few by 1 eV or more. Those starts moved HSE06's vertical levels by 0.4 eV, and formation energies in both HSE06 and r²SCAN by 0.2, apart from two sites in Si₃N₄. Where we compared them, HSE06's gaps of such cells lay from about 1.5 eV under measured ones (SiO₂ and AlN) to about 1 over (Nb₂O₅), so whether a level near an edge is in a real film's gap isn't settled.", "check_against_measurements": "In HSE06, eleven vertical levels in amorphous oxides were 0.9 eV from measured absorption, photoemission and detrapping energies (root mean square), which misses our bar of 0.6, though an absorption also has the attraction that these leave out. The error in a change was 1.2 eV, against 2.1 for predicting none. HSE06's thermodynamic levels in two silicate glasses failed against redox potentials in melts: under 80% of pairs were in order, and changes were worse than predicting none. A melt compensates each charge and these cells don't, and the errors follow the defect's charge, by about 1 eV for each unit.", "warnings": ["Some of these results are doubtful; see the notes after them."], "definitions": "A level is the Fermi level at which two relaxed charges are equal in energy, whatever barrier lies between them. A vertical level keeps the atoms of its first charge, and has no attraction between electron and hole. Each method's edges are its own highest filled and lowest empty levels of the same cell with nothing added. They can be tail states, and they and the film's own traps can lie on the miscoordinated atoms that a fast quench leaves. U is the level at which a charge gains an electron less that at which it loses one. It is given only at sites where every carrier is on or beside the defect, and the spin on the Cr changes in both steps with no bond between anions made or broken, so its mean needn't be the difference of the mean levels. A carrier counts as spread if under about half of it lies in a sphere of 15 atoms' volume. So small a cell can't hold a shallow, hydrogen-like state. A state with no unpaired electron is spin-restricted. Each method has its own state of each charge, which is the lowest that it found, except that one with a spread carrier has to be 0.7 eV lower to count, and one with a carrier trapped elsewhere 0.5 eV. Charges that weren't tried can be lower, as the film itself can trap further carriers. A bond is any contact within 0.45 Å of the covalent radii's sum that no third atom bridges at over 80°. Formation energies have the Fermi level at the method's own valence edge, and exchange atoms with bcc Cr and Si. They leave out what the glass itself gained, where undoing the defect shows a gain. If the Cr held all the change, its formal valence would be the charge plus 4. An atom's spin or share is that in its Voronoi cell.", "charges_tried": ["+2", "+1", "0", "−1", "−2"], "site": "5 of 6", "place_angstrom": [3.27, 9.99, 8.44], "bonds_of_the_Si_that_was_there_in_r2scan": "O at 1.60, O at 1.61, O at 1.61, O at 1.62 Å", "the_host_cells_atoms_by_number_of_bonds_in_r2scan": {"O": {"2": 72}, "Si": {"4": 36}}, "structure_before_relaxing_made_from_the_r2scan_host": {"lattice_angstrom": [[11.877, -0.06, -0.297], [-0.068, 11.385, -0.465], [-0.317, -0.476, 11.243]], "positions_angstrom": {"O1": [5.76, 6.25, 10.24], "O2": [6.48, -0.36, 7.38], "O3": [9.84, 4.15, 0.96], "O4": [4.8, 6.81, 7.69], "O5": [5.25, 3.54, -0.12], "O6": [11.4, 9.49, 7.95], "O7": [1.22, 1.02, 10.57], "O8": [0.94, 4.47, 8.99], "O9": [3.06, 2.71, 9.34], "O10": [4.76, 6.53, 3.7], "O11": [6.75, 5.13, 1.15], "O12": [8.39, 1.08, 6.36], "O13": [3.46, 5.29, 9.33], "O14": [11.2, 0.19, 5.59], "O15": [4.84, 10.05, 8.8], "O16": [8.43, 9.53, -0.23], "O17": [0.31, 7.93, 6.27], "O18": [10.52, 5.15, 7.31], "O19": [1.69, 4.62, 3.09], "O20": [1.73, 10.85, 5.32], "O21": [11.64, 9.66, 3.37], "O22": [7.74, 4.56, 10.16], "O23": [7.79, 10.16, 4.8], "O24": [3.38, 1.71, 6.04], "O25": [1.14, 8.69, 1.66], "O26": [3.09, -0.08, 7.99], "O27": [7.16, 10.96, 9.42], "O28": [11.54, 10.78, 1.01], "O29": [11.13, 3.67, 3.34], "O30": [5.88, 9.14, 3.41], "O31": [1.48, 3.14, 5.09], "O32": [8.21, 7.13, 0.59], "O33": [2.55, 6.49, 1.58], "O34": [5.38, 1.32, 9.15], "O35": [4.0, 4.14, 4.92], "O36": [0.9, 0.68, 3.74], "O37": [10.39, 8.42, 1.27], "O38": [9.08, 2.22, 2.79], "O39": [0.43, 2.06, 1.6], "O40": [10.5, 5.2, 9.89], "O41": [5.85, 4.47, 8.34], "O42": [8.43, 3.48, 5.41], "O43": [0.14, 6.98, 8.76], "O44": [8.76, 6.06, 5.4], "O45": [2.18, 11.55, 1.0], "O46": [9.72, 10.61, 9.69], "O47": [0.37, 5.49, 5.24], "O48": [2.37, 10.06, 9.78], "O49": [11.27, 2.87, 10.47], "O50": [2.61, 6.65, 6.09], "O51": [4.87, 4.12, 2.52], "O52": [2.78, 4.05, 7.15], "O53": [8.74, 4.79, 3.16], "O54": [9.83, 7.63, 7.18], "O55": [2.08, 3.88, 0.6], "O56": [8.58, 0.67, 0.89], "O57": [3.46, 8.61, 2.96], "O58": [8.94, 10.24, 7.17], "O59": [8.21, 9.15, 2.38], "O60": [2.93, 8.65, 7.65], "O61": [7.23, 0.16, 3.11], "O62": [4.5, 8.36, 5.51], "O63": [6.49, 4.88, 4.53], "O64": [12.04, 5.45, 0.88], "O65": [10.86, 0.6, 8.24], "O66": [10.53, 2.55, 6.63], "O67": [8.22, 3.13, 7.99], "O68": [8.02, 5.79, 7.86], "O69": [1.38, 7.4, 3.87], "O70": [1.12, 1.52, 7.31], "O71": [4.06, 1.26, -0.15], "O72": [6.72, 2.42, 1.75], "Si73": [2.38, 0.64, 6.76], "Si74": [1.17, 6.89, 5.38], "Si75": [8.08, 4.83, 4.62], "Si76": [5.0, 4.93, 3.92], "Si77": [8.91, 2.57, 6.63], "Si78": [0.38, 11.02, 4.43], "Si79": [1.68, 5.13, 1.58], "Si80": [2.34, -0.01, 11.17], "Si81": [4.96, 5.73, 8.9], "Si82": [11.41, 1.22, 6.86], "Si83": [0.97, 2.71, 0.21], "Si84": [2.16, 7.78, 2.51], "Si85": [0.64, 4.23, 4.26], "Si86": [2.52, 4.12, 8.73], "Si87": [7.87, 1.35, 2.16], "Si88": [11.62, 9.34, 1.76], "Si89": [11.41, 7.98, 7.39], "Si90": [5.91, 3.77, 1.33], "Si91": [10.19, 10.55, 8.15], "Si92": [8.62, 11.03, -0.79], "Si93": [7.47, 4.44, 8.57], "Si94": [5.99, -0.18, 8.91], "Si95": [4.7, 8.15, 3.91], "Si96": [9.28, 6.15, 6.92], "Si97": [3.75, 7.59, 6.74], "Si98": [-0.37, 5.43, 8.9], "Si99": [9.73, 3.69, 2.53], "Si100": [0.83, 0.6, 2.14], "Si101": [4.27, 1.99, 10.14], "Si102": [7.25, 6.03, -0.09], "Si103": [7.87, 10.96, 6.2], "Si104": [8.8, 8.56, 1.0], "Si105": [10.65, 4.21, 11.17], "Si106": [7.23, 10.04, 3.3], "Si107": [2.95, 3.27, 5.77], "Cr108": [3.27, 9.99, 8.44]}}, "gap_in_hse06_ev": 7.45, "gap_in_r2scan_ev": 6.3, "levels": [{"charges": "+2/+1", "above_valence_edge_in_hse06_ev": -0.5, "below_conduction_edge_in_hse06_ev": 7.95, "above_valence_edge_in_r2scan_ev": -0.72, "notes_on_hse06": ["Here it lies below the valence edge, so charge +2 is at best metastable."]}, {"charges": "+1/0", "above_valence_edge_in_hse06_ev": 1.47, "below_conduction_edge_in_hse06_ev": 5.98, "above_valence_edge_in_r2scan_ev": 1.11}, {"charges": "0/−1", "above_valence_edge_in_hse06_ev": 4.59, "below_conduction_edge_in_hse06_ev": 2.86, "above_valence_edge_in_r2scan_ev": 4.06}, {"charges": "−1/−2", "above_valence_edge_in_hse06_ev": 7.33, "below_conduction_edge_in_hse06_ev": 0.12, "above_valence_edge_in_r2scan_ev": 6.68}], "vertical_levels": [{"from_charge": "+2", "to_charge": "+1", "above_valence_edge_in_hse06_ev": 0.62, "below_conduction_edge_in_hse06_ev": 6.83}, {"from_charge": "+1", "to_charge": "0", "above_valence_edge_in_hse06_ev": 2.64, "below_conduction_edge_in_hse06_ev": 4.81}, {"from_charge": "0", "to_charge": "+1", "above_valence_edge_in_hse06_ev": 0.35, "below_conduction_edge_in_hse06_ev": 7.1}, {"from_charge": "0", "to_charge": "−1", "above_valence_edge_in_hse06_ev": 6.24, "below_conduction_edge_in_hse06_ev": 1.21}, {"from_charge": "−1", "to_charge": "0", "above_valence_edge_in_hse06_ev": 2.95, "below_conduction_edge_in_hse06_ev": 4.5}, {"from_charge": "−1", "to_charge": "−2", "above_valence_edge_in_hse06_ev": 8.8, "below_conduction_edge_in_hse06_ev": -1.35, "notes_on_hse06": ["Here it lies within the conduction band."]}, {"from_charge": "−2", "to_charge": "−1", "above_valence_edge_in_hse06_ev": 5.78, "below_conduction_edge_in_hse06_ev": 1.67}], "u_by_charge_in_hse06_ev": {"+1": 1.97, "0": 3.12, "−1": 2.74}, "states_in_hse06": [{"charge": "+2", "unpaired_electrons": 0, "formation_energy_in_r2scan_ev": 3.47, "correction_included_in_hse06_ev": 1.8, "bonds_of_the_added_Cr": "O at 1.61, O at 1.61, O at 1.62, O at 1.66 Å", "other_minima": [{"uncorrected_energy_over_this_in_hse06_ev": 0.47, "unpaired_electrons": 2, "carriers": "some trapped elsewhere in the film"}], "unpaired_electrons_tried_in_either_method": [0, 2], "starts": {"HSE06": 2, "r²SCAN": 15}, "largest_force_ev_per_angstrom": 0.015, "relaxed_positions_of_atoms_that_moved_over_0.15_angstrom": {"Si73": [2.29, 0.74, 6.61], "Si97": [3.82, 7.48, 6.64]}}, {"charge": "+1", "unpaired_electrons": 1, "carriers": "on or beside the defect", "lowest_of_the_charges_tried_at_fermi_levels": "below 1.47 eV", "formation_energy_in_r2scan_ev": 2.75, "correction_included_in_hse06_ev": 0.48, "bonds_of_the_added_Cr": "O at 1.65, O at 1.67, O at 1.69, O at 1.69 Å", "atoms_with_most_spin": [{"atom": "Cr108", "spin": 0.96}], "unpaired_electrons_tried_in_either_method": [1], "starts": {"HSE06": 1, "r²SCAN": 8}, "largest_force_ev_per_angstrom": 0.025}, {"charge": "0", "unpaired_electrons": 2, "carriers": "on or beside the defect", "lowest_of_the_charges_tried_at_fermi_levels": "above 1.47 eV and below 4.59 eV", "formation_energy_in_r2scan_ev": 3.86, "bonds_of_the_added_Cr": "O at 1.72, O at 1.73, O at 1.75, O at 1.76 Å", "atoms_with_most_spin": [{"atom": "Cr108", "spin": 1.8}], "unpaired_electrons_tried_in_either_method": [0, 2], "starts": {"HSE06": 2, "r²SCAN": 11}, "largest_force_ev_per_angstrom": 0.026, "relaxed_positions_of_atoms_that_moved_over_0.15_angstrom": {"O45": [2.21, 11.68, 1.15], "O48": [2.27, 10.01, 10.01]}}, {"charge": "−1", "unpaired_electrons": 3, "carriers": "on or beside the defect", "lowest_of_the_charges_tried_at_fermi_levels": "above 4.59 eV and below 7.33 eV", "formation_energy_in_r2scan_ev": 7.92, "correction_included_in_hse06_ev": 0.35, "bonds_of_the_added_Cr": "O at 1.81, O at 1.83, O at 1.85, O at 1.88 Å", "atoms_with_most_spin": [{"atom": "Cr108", "spin": 2.73}], "unpaired_electrons_tried_in_either_method": [1, 3], "starts": {"HSE06": 2, "r²SCAN": 16}, "largest_force_ev_per_angstrom": 0.044, "relaxed_positions_of_atoms_that_moved_over_0.15_angstrom": {"O2": [6.39, -0.48, 7.44], "O7": [1.25, 0.99, 10.81], "O12": [8.24, 1.05, 6.46], "O14": [11.1, 0.05, 5.74], "O15": [4.85, 9.98, 9.03], "O16": [8.27, 9.54, -0.21], "O28": [11.65, 10.91, 1.01], "O36": [0.59, 0.86, 3.9], "O37": [10.41, 8.58, 1.15], "O39": [0.34, 2.22, 1.71], "O45": [2.25, 11.91, 1.41], "O46": [9.68, 10.47, 9.7], "O48": [2.36, 9.98, 10.44], "O50": [2.68, 6.6, 5.92], "O60": [2.87, 8.62, 7.4], "O62": [4.65, 8.26, 5.44], "O71": [4.07, 1.34, 0.03], "Si80": [2.39, 0.03, 11.53], "Si94": [5.88, -0.26, 8.98], "Si100": [0.77, 0.8, 2.32], "Cr108": [3.05, 9.88, 8.69]}}, {"charge": "−2", "unpaired_electrons": 4, "carriers": "on or beside the defect", "lowest_of_the_charges_tried_at_fermi_levels": "above 7.33 eV", "formation_energy_in_r2scan_ev": 14.6, "correction_included_in_hse06_ev": 1.58, "bonds_of_the_added_Cr": "O at 1.91, O at 1.95, O at 1.99, O at 2.07 Å", "atoms_with_most_spin": [{"atom": "Cr108", "spin": 3.67}], "unpaired_electrons_tried_in_either_method": [0, 2, 4], "starts": {"HSE06": 3, "r²SCAN": 21}, "largest_force_ev_per_angstrom": 0.047, "relaxed_positions_of_atoms_that_moved_over_0.15_angstrom": {"O2": [6.3, -0.75, 7.5], "O5": [5.36, 3.38, -0.18], "O7": [1.16, 0.99, 10.79], "O10": [4.75, 6.36, 3.33], "O12": [8.04, 0.93, 6.56], "O14": [10.99, 0.02, 5.68], "O15": [4.91, 9.77, 9.23], "O17": [0.53, 8.0, 6.28], "O18": [10.63, 5.03, 7.35], "O20": [1.6, 10.93, 5.34], "O23": [7.61, 10.08, 4.82], "O24": [3.23, 1.71, 6.1], "O26": [2.72, 0.11, 8.26], "O29": [11.07, 3.86, 3.41], "O30": [6.01, 8.96, 3.09], "O34": [5.25, 1.07, 9.16], "O36": [0.54, 0.87, 3.9], "O37": [10.47, 8.52, 1.12], "O38": [9.25, 2.12, 2.74], "O39": [0.27, 2.24, 1.71], "O42": [8.06, 3.18, 5.34], "O44": [8.86, 5.68, 5.39], "O45": [2.18, 11.95, 1.39], "O46": [9.69, 10.38, 9.66], "O47": [0.44, 5.63, 5.27], "O48": [2.16, 9.9, 10.49], "O50": [2.83, 6.65, 5.9], "O51": [4.98, 3.89, 2.51], "O53": [8.56, 4.57, 3.13], "O54": [9.96, 7.49, 6.89], "O56": [8.7, 0.57, 0.87], "O58": [8.84, 10.08, 7.15], "O59": [8.43, 9.15, 2.44], "O60": [3.25, 8.95, 6.99], "O62": [4.98, 8.0, 5.27], "O65": [10.67, 0.55, 8.25], "O66": [10.23, 2.4, 6.53], "O70": [0.86, 1.62, 7.19], "O71": [3.97, 1.28, 0.0], "O72": [6.9, 2.37, 1.69], "Si73": [2.21, 0.67, 6.91], "Si74": [1.35, 6.97, 5.34], "Si75": [7.96, 4.61, 4.62], "Si77": [8.62, 2.4, 6.62], "Si78": [0.24, 11.05, 4.49], "Si80": [2.28, -0.03, 11.48], "Si82": [11.2, 1.15, 6.85], "Si87": [8.0, 1.27, 2.13], "Si90": [5.99, 3.64, 1.26], "Si91": [10.09, 10.45, 8.11], "Si94": [5.83, -0.48, 9.07], "Si95": [4.86, 7.97, 3.67], "Si96": [9.4, 5.99, 6.87], "Si97": [3.98, 7.67, 6.53], "Si100": [0.73, 0.81, 2.32], "Si101": [4.22, 1.83, 10.14], "Si103": [7.64, 10.75, 6.29], "Cr108": [2.99, 9.68, 8.73]}}], "notes_on_the_results": {"warnings": ["HSE06 often shares a hole between two O in silica, as at five of our six sites of Al there, where spin resonance finds it on one."]}}